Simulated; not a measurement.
{"series": "added HCl, on Ge(111), with one H on each top Ge atom", "what_changes": "the coverage", "about": "These values are gathered from the members' own records, and the series may have further members that aren't given here. A pair of members is compared in the methods that have both. The methods disagree on it if two put it in opposite orders, each by more than any stated margin, and it's otherwise too close to tell if one is within that margin. Signs are counted likewise. A percentage is null where the mean size is within the margin. Agreement between methods doesn't show that they're right.", "quantities": [{"quantity": "the mean energy of HCl(g) → HCl(surface, split or whole), in eV", "methods_and_checks": ["r²SCAN+rVV10, on the lowest structures that a search on learned potentials and DFT's relaxations found. A mean or a change counts from the starting surface. RPBE, rev-vdW-DF2 and HSE06 are single points on the r²SCAN+rVV10 structures and lattice, and of those only rev-vdW-DF2 has dispersion. The cell keeps the untreated lattice, so a modified layer can be strained. Energies have no zero-point, thermal or spin–orbit terms, and none is a barrier. Against measurements, r²SCAN+rVV10 overbound atoms on metals by a mean 12% of their bonds (28% for halogens), where RPBE erred by 5%, and its shifts of levels were off by 38%. Both missed our marks. No binding energy was checked on a semiconductor."], "members": [{"member": "0.8 per nm², or 1/9 for each (1×1) cell of the unreconstructed face", "note": "Back bonds broken in the cell: 1. Added atoms that lie beneath a neighbour: 0. Atoms other than H, N, O, S and halogens that lie over 1.2 Å from the starting places that they best match: 1 Ge (up to 1.4 Å). Still whole: 0 of the 1 HCl. A whole HCl that only dispersion holds didn't count, and would probably be lower.", "r²SCAN+rVV10": 0.02, "RPBE": 0.27, "rev-vdW-DF2": 0.0, "HSE06": 0.21}, {"member": "1.6 per nm², or 2/9 for each (1×1) cell of the unreconstructed face", "note": "Back bonds broken in the cell: 3. Added atoms that lie beneath a neighbour: 0. Atoms other than H, N, O, S and halogens that lie over 1.2 Å from the starting places that they best match: 1 Ge (up to 7.3 Å; 1 lifted by over 1.5 Å, and at most 2.4). Still whole: 0 of the 2 HCl. A whole HCl that only dispersion holds didn't count, and might be lower. New bonds among the surface's own atoms: 1 Ge–Ge.", "r²SCAN+rVV10": -0.13, "RPBE": 0.22, "rev-vdW-DF2": -0.06, "HSE06": 0.04}, {"member": "2.4 per nm², or 1/3 for each (1×1) cell of the unreconstructed face", "note": "Back bonds broken in the cell: 3. Added atoms that lie beneath a neighbour: 0. Atoms other than H, N, O, S and halogens that lie over 1.2 Å from the starting places that they best match: 1 Ge (up to 4.2 Å; 1 lifted by over 1.5 Å, and at most 3.4). Still whole: 0 of the 3 HCl.", "r²SCAN+rVV10": -0.26, "RPBE": 0.1, "rev-vdW-DF2": -0.22, "HSE06": -0.05}, {"member": "3.2 per nm², or 4/9 for each (1×1) cell of the unreconstructed face", "note": "Back bonds broken in the cell: 4. Added atoms that lie beneath a neighbour: 1. Atoms other than H, N, O, S and halogens that lie over 1.2 Å from the starting places that they best match: 2 Ge (up to 4.3 Å; 2 lifted by over 1.5 Å, and at most 3.7). Still whole: 0 of the 4 HCl.", "r²SCAN+rVV10": -0.28, "RPBE": 0.03, "rev-vdW-DF2": -0.25, "HSE06": -0.09}, {"member": "4.8 per nm², or 2/3 for each (1×1) cell of the unreconstructed face", "note": "Back bonds broken in the cell: 6. Added atoms that lie beneath a neighbour: 1. Atoms other than H, N, O, S and halogens that lie over 1.2 Å from the starting places that they best match: 3 Ge (up to 4.4 Å; 3 lifted by over 1.5 Å, and at most 3.6). Still whole: 0 of the 6 HCl.", "r²SCAN+rVV10": -0.27, "RPBE": 0.0, "rev-vdW-DF2": -0.23, "HSE06": -0.11}], "agreement": {"margin": 0.03, "all methods": {"on_each_member's_sign": {"agree": 0, "disagree": 2, "too_close_to_tell": 3}, "on_each_pair's_order": {"agree": 7, "disagree": 0, "too_close_to_tell": 3}}, "RPBE against r²SCAN+rVV10": {"on_each_member's_sign": {"agree": 0, "disagree": 2, "too_close_to_tell": 3}, "on_each_pair's_order": {"agree": 7, "disagree": 0, "too_close_to_tell": 3}, "mean_difference": 0.308, "mean_absolute_difference_as_percent_of_the_mean_size": 160.4, "mean_absolute_difference_in_changes_between_members_as_percent_of_their_mean_size": 40.5}, "rev-vdW-DF2 against r²SCAN+rVV10": {"on_each_member's_sign": {"agree": 4, "disagree": 0, "too_close_to_tell": 1}, "on_each_pair's_order": {"agree": 7, "disagree": 0, "too_close_to_tell": 3}, "mean_difference": 0.032, "mean_absolute_difference_as_percent_of_the_mean_size": 20.8, "mean_absolute_difference_in_changes_between_members_as_percent_of_their_mean_size": 25.7}, "HSE06 against r²SCAN+rVV10": {"on_each_member's_sign": {"agree": 3, "disagree": 1, "too_close_to_tell": 1}, "on_each_pair's_order": {"agree": 7, "disagree": 0, "too_close_to_tell": 3}, "mean_difference": 0.184, "mean_absolute_difference_as_percent_of_the_mean_size": 95.8, "mean_absolute_difference_in_changes_between_members_as_percent_of_their_mean_size": 16.2}}}, {"quantity": "the rise of the vacuum level over the slab's inside, in eV", "methods_and_checks": ["r²SCAN+rVV10, on the lowest structures that a search on learned potentials and DFT's relaxations found. A mean or a change counts from the starting surface. RPBE, rev-vdW-DF2 and HSE06 are single points on the r²SCAN+rVV10 structures and lattice, and of those only rev-vdW-DF2 has dispersion. The cell keeps the untreated lattice, so a modified layer can be strained. Energies have no zero-point, thermal or spin–orbit terms, and none is a barrier. Against measurements, r²SCAN+rVV10 overbound atoms on metals by a mean 12% of their bonds (28% for halogens), where RPBE erred by 5%, and its shifts of levels were off by 38%. Both missed our marks. No binding energy was checked on a semiconductor. A rebuilt layer's shift of levels depends on the structure that its search ended in, which all the methods share. In 76 such layers a second search moved it by a mean 22% (0.24 eV) in r²SCAN+rVV10, and by up to 2 eV, with a change of sign. It moved 78 plain overlayers' shifts by a mean 4%, and seven of those by 0.05 to 0.5 eV."], "members": [{"member": "0.8 per nm², or 1/9 for each (1×1) cell of the unreconstructed face", "RPBE": 0.5, "rev-vdW-DF2": 0.5, "HSE06": 0.54}, {"member": "1.6 per nm², or 2/9 for each (1×1) cell of the unreconstructed face", "r²SCAN+rVV10": 0.46, "RPBE": 0.45, "rev-vdW-DF2": 0.44, "HSE06": 0.48}, {"member": "2.4 per nm², or 1/3 for each (1×1) cell of the unreconstructed face", "r²SCAN+rVV10": 0.74, "RPBE": 0.71, "rev-vdW-DF2": 0.7, "HSE06": 0.78}, {"member": "3.2 per nm², or 4/9 for each (1×1) cell of the unreconstructed face", "r²SCAN+rVV10": 0.53, "RPBE": 0.51, "rev-vdW-DF2": 0.49, "HSE06": 0.56}, {"member": "4.8 per nm², or 2/3 for each (1×1) cell of the unreconstructed face", "r²SCAN+rVV10": 0.98, "RPBE": 0.97, "rev-vdW-DF2": 0.95, "HSE06": 1.03}]}, {"quantity": "the energy to take off GeCl₂(g), in eV", "methods_and_checks": ["r²SCAN+rVV10. Each value is one local removal from the lowest structure that a search found, with ligands from within 5 Å. What stays behind was only relaxed, so a value is an upper bound, and can jump by several eV between members with the atom that was within reach and how well its hole heals. All the methods share those structures, so their agreement doesn't make such a jump a trend in etching. None has been checked against a measurement. RPBE, rev-vdW-DF2 and HSE06 are single points on the r²SCAN+rVV10 structures and lattice, and of those only rev-vdW-DF2 has dispersion. The cell keeps the untreated lattice, so a modified layer can be strained. Energies have no zero-point, thermal or spin–orbit terms, and none is a barrier."], "members": [{"member": "1.6 per nm², or 2/9 for each (1×1) cell of the unreconstructed face", "note": "Bonds cut: 1 Ge–Ge and 1 Ge–H. It had 2 of its 2 ligands already.", "r²SCAN+rVV10": 1.14, "RPBE": 0.31, "rev-vdW-DF2": 0.86, "HSE06": 0.76}, {"member": "2.4 per nm², or 1/3 for each (1×1) cell of the unreconstructed face", "note": "Bonds cut: 2 Ge–Ge, 1 Ge–H and 1 Ge–Cl. It had 1 of its 2 ligands, and took 1 from other atoms.", "r²SCAN+rVV10": 3.16, "RPBE": 1.43, "rev-vdW-DF2": 2.39, "HSE06": 2.62}, {"member": "3.2 per nm², or 4/9 for each (1×1) cell of the unreconstructed face", "note": "Bonds cut: 3 Ge–Ge and 1 Ge–Cl. It had 1 of its 2 ligands, and took 1 from other atoms. Its own record lists a doubt.", "r²SCAN+rVV10": 3.47, "RPBE": 1.47, "rev-vdW-DF2": 2.54, "HSE06": 2.9}, {"member": "4.8 per nm², or 2/3 for each (1×1) cell of the unreconstructed face", "note": "Bonds cut: 1 Ge–Ge and 1 Ge–Cl. It had 2 of its 2 ligands already.", "r²SCAN+rVV10": 1.12, "RPBE": 0.23, "rev-vdW-DF2": 0.81, "HSE06": 0.71}], "agreement": {"margin": 0.03, "all methods": {"on_each_member's_sign": {"agree": 4, "disagree": 0}, "on_each_pair's_order": {"agree": 5, "disagree": 0, "too_close_to_tell": 1}}, "RPBE against r²SCAN+rVV10": {"on_each_member's_sign": {"agree": 4, "disagree": 0}, "on_each_pair's_order": {"agree": 5, "disagree": 0, "too_close_to_tell": 1}, "mean_difference": -1.36, "mean_absolute_difference_as_percent_of_the_mean_size": 61.3, "mean_absolute_difference_in_changes_between_members_as_percent_of_their_mean_size": 48.0}, "rev-vdW-DF2 against r²SCAN+rVV10": {"on_each_member's_sign": {"agree": 4, "disagree": 0}, "on_each_pair's_order": {"agree": 5, "disagree": 0, "too_close_to_tell": 1}, "mean_difference": -0.573, "mean_absolute_difference_as_percent_of_the_mean_size": 25.8, "mean_absolute_difference_in_changes_between_members_as_percent_of_their_mean_size": 26.6}, "HSE06 against r²SCAN+rVV10": {"on_each_member's_sign": {"agree": 4, "disagree": 0}, "on_each_pair's_order": {"agree": 5, "disagree": 0, "too_close_to_tell": 1}, "mean_difference": -0.475, "mean_absolute_difference_as_percent_of_the_mean_size": 21.4, "mean_absolute_difference_in_changes_between_members_as_percent_of_their_mean_size": 7.7}}}, {"quantity": "the energy to take off GeCl₄(g), in eV", "methods_and_checks": ["r²SCAN+rVV10. Each value is one local removal from the lowest structure that a search found, with ligands from within 5 Å. What stays behind was only relaxed, so a value is an upper bound, and can jump by several eV between members with the atom that was within reach and how well its hole heals. All the methods share those structures, so their agreement doesn't make such a jump a trend in etching. None has been checked against a measurement. RPBE, rev-vdW-DF2 and HSE06 are single points on the r²SCAN+rVV10 structures and lattice, and of those only rev-vdW-DF2 has dispersion. The cell keeps the untreated lattice, so a modified layer can be strained. Energies have no zero-point, thermal or spin–orbit terms, and none is a barrier."], "members": [{"member": "3.2 per nm², or 4/9 for each (1×1) cell of the unreconstructed face", "note": "Bonds cut: 1 Ge–Ge, 2 Ge–H and 3 Ge–Cl. It had 1 of its 4 ligands, and took 3 from other atoms. With the rest in its lowest known form it would be 0.71 eV in r²SCAN+rVV10. Its own record lists a doubt.", "r²SCAN+rVV10": 3.14, "RPBE": 1.85, "rev-vdW-DF2": 2.79, "HSE06": 2.56}, {"member": "4.8 per nm², or 2/3 for each (1×1) cell of the unreconstructed face", "note": "Bonds cut: 2 Ge–Cl, 1 Ge–Ge and 1 Ge–H. It had 2 of its 4 ligands, and took 2 from other atoms.", "r²SCAN+rVV10": 1.91, "RPBE": 0.98, "rev-vdW-DF2": 1.66, "HSE06": 1.45}], "agreement": {"margin": 0.03, "all methods": {"on_each_member's_sign": {"agree": 2, "disagree": 0}, "on_each_pair's_order": {"agree": 1, "disagree": 0}}, "RPBE against r²SCAN+rVV10": {"on_each_member's_sign": {"agree": 2, "disagree": 0}, "on_each_pair's_order": {"agree": 1, "disagree": 0}, "mean_difference": -1.11, "mean_absolute_difference_as_percent_of_the_mean_size": 44.0, "mean_absolute_difference_in_changes_between_members_as_percent_of_their_mean_size": 29.3}, "rev-vdW-DF2 against r²SCAN+rVV10": {"on_each_member's_sign": {"agree": 2, "disagree": 0}, "on_each_pair's_order": {"agree": 1, "disagree": 0}, "mean_difference": -0.3, "mean_absolute_difference_as_percent_of_the_mean_size": 11.9, "mean_absolute_difference_in_changes_between_members_as_percent_of_their_mean_size": 8.1}, "HSE06 against r²SCAN+rVV10": {"on_each_member's_sign": {"agree": 2, "disagree": 0}, "on_each_pair's_order": {"agree": 1, "disagree": 0}, "mean_absolute_difference_as_percent_of_the_mean_size": 20.6, "mean_absolute_difference_in_changes_between_members_as_percent_of_their_mean_size": 9.8}}}]}